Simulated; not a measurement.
{"formula": "Ba2GeAs2", "space_group": "P2_1/c", "property": "point defect", "of": {"defect": "Te on As's site", "site": ["As", "4e", 0.2436, 0.099, 0.6671]}, "method": {"name": "HSE06 supercell at one k-point, with the atoms held where r²SCAN+rVV10 left them after a search in PBEsol, and corrected for its size", "program": "VASP 6.6.1, with our DFT code for the band gap and the permittivities, and pydefect 0.10.1 for the correction"}, "notes": ["Charges from +3 to −1 were calculated, in a supercell of 60 atoms whose images lie 9.7 Å apart. There, at one mean-value k-point, away from Γ, VASP relaxed 16 defect structures with PBEsol, and then, with r²SCAN+rVV10, the best at each charge that the defect held. A relaxation stops, often at its first step in the second functional, once it is predicted to gain under 4 meV more in the first or 8 meV in the second, and that gain is counted. One that runs out of steps may have up to 50 meV left. The size correction (after Kumagai and Oba) uses a static permittivity of 14.9 to 18.9 by axis. Of two sites it is on the one that is lowest at a charge of +1, by 0.02 eV in PBEsol. Its other charges were started only there, and on another site its levels may differ.", "Only the nearest neighbours are listed, so longer bonds may be left out."], "caution": "Some of these results are doubtful; see the notes after them.", "values": {"host_band_gap_eV": 0.91, "stable_charges": [1, 0], "further_charges_may_be_stable": true, "transition_levels": [{"charges": "+1/0", "above_valence_band_eV": null, "below_conduction_band_eV": null}]}, "structure": {"cell": {"a": 8.743, "b": 9.69, "c": 7.662, "beta": 106.04}, "sites": [["Ba", "4e", 0.0034, 0.1418, 0.2577], ["Ba", "4e", 0.4824, 0.6625, 0.1022], ["Ge", "4e", 0.3604, 0.0318, 0.9756], ["As", "4e", 0.2363, 0.6003, 0.6637], ["As", "4e", 0.2436, 0.099, 0.6671]], "relaxed_in": "r²SCAN+rVV10", "starting_structure": "a calculated one from the Materials Project"}, "ground_state": {"method": "r²SCAN+rVV10", "program": "our DFT code", "energy_above_hull_meV_per_atom": 0, "magnetic_order": "none"}, "notes_on_the_results": {"notes": ["VASP then ran HSE06 on four of the defect's structures and on the perfect cell, with the atoms held. Those are the states that were stable in r²SCAN or might become so, and the hybrid hasn't tested any other charge. The valence-band top is the perfect cell's highest level, moved by r²SCAN's step from its k-point to the true top, and the gap of 0.9 eV is HSE06's by our DFT code.", "As the Fermi level rises through the gap, the defect's charge goes from +1 to 0. (+1/0) isn't settled: at a charge of 0, the study in r²SCAN, with self-interaction taken out, traps its electron, and the hybrid binds it less than that study does, and by under 0.6 eV if at all, on a structure from that study. Whatever that state's energy, the charges +1 and −1 cross 0.81 eV above the valence-band top and 0.10 eV below the conduction-band bottom, so the donor level is at least that deep. It isn't known whether the defect can turn negative.", "Counting from the valence-band top, the study from r²SCAN+rVV10's energies, in the same gap, has (+1/0) at 0.60 eV; (0/−1) unsettled at 0.89 eV. That study's energy at a charge of 0 isn't plain r²SCAN's, whose self-interaction tends to spread a carrier. The trapped electron's energy is taken from its orbital, as calculated in the same structure without that carrier. Not all of that study's levels are settled.", "At a charge of +1, it has 1 Ge at 2.66 Å, where As had 1 Ge at 2.39 Å.", "With self-interaction taken out, the study in r²SCAN traps an electron 0.32 eV from the conduction-band bottom, at a charge of 0. Methods can differ by half an eV or more on such a carrier, even on one structure.", "These further numbers aren't settled. A state at a charge of 0 isn't counted, since a carrier is bound less than in r²SCAN with its self-interaction taken out. If it is counted, then by HSE06's own states, at +1, 0 and −1, (+1/0) lies 0.21 eV below the conduction-band bottom.", "The remaining notes are on the crystal's structure and ground state.", "At its size, the gap in r²SCAN+rVV10 is typically 20 to 40% too narrow, by our tests, and can be under half the real one."], "on_the_method": {"known_error": "Twenty donors' levels were 0.13 eV from measured ones on average, but the eight deeper than 0.1 eV were 0.3 off and the worst 1.2."}}, "run_times": {"this_property": ["Our DFT code, r²SCAN single point (20 atoms, 16 k-points): 16 s on 4 vCPUs (AMD EPYC).", "Our DFT code, r²SCAN single point (20 atoms, 72 k-points): 14 s on 16 vCPUs (AMD EPYC).", "Our DFT code, r²SCAN single point with band energies, 3 runs (20 atoms, 40 k-points): from 13 s (bands at 29 k-points) to 34 s (bands at 99 k-points) on 16 vCPUs (AMD EPYC), summing to 62 s.", "Our DFT code, HSE06 single point with band energies (20 atoms, 24 k-points, bands at 3 k-points): 4.5 min on 32 vCPUs (AMD EPYC).", "Our DFT code, r²SCAN single point with band energies (20 atoms, 36 k-points, bands at 4 k-points): 10 s on 16 vCPUs (Intel Xeon).", "Our DFT code, r²SCAN DFPT Γ-point phonons, permittivity and Born charges with their ground state (20 atoms, 40 k-points, further k-points of its own for the field's response): 3.9 min on 16 vCPUs (AMD EPYC).", "pydefect, finite-size charge corrections, 34 runs: 2 to 6 s each on 4 vCPUs (AMD EPYC), summing to 1.9 min.", "Its runs, timed or not, include those on the perfect crystal, and the semilocal search for the defect's structures."]}}